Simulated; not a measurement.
{"formula": "AlTiTaO6", "space_group": "P4_2nm", "property": "lattice thermal conductivity", "of": {"temperature_K": 300}, "method": {"name": "harmonic phonons by finite displacements in r²SCAN", "program": "Our DFT code for the forces and phonopy 4.13 for the interpolation, with our own scripts for the force constants and sums", "known_error": "In our tests of r²SCAN, 11 of 136 crystals with a measured structure had an imaginary mode, and in 7 crystals whose lowest mode was at 20i to 73i cm⁻¹, VASP's lay within 9 cm⁻¹ of it."}, "notes": ["The values leave out spin–orbit coupling.", "The remaining notes are on the crystal's structure and ground state.", "The gap in r²SCAN is typically 20 to 30% too narrow, by our tests."], "caution": "Some of these results are doubtful; see the notes after them.", "structure": {"cell": {"a": 4.575, "c": 8.867}, "sites": [["Al", "2a", 0, 0, 0], ["Ti", "2a", 0, 0, 0.3311], ["Ta", "2a", 0, 0, 0.6661], ["O", "4c", 0.1918, 0.1918, 0.1624], ["O", "4c", 0.1955, 0.1955, 0.8379], ["O", "4c", 0.2008, 0.2008, 0.4988]], "relaxed_in": "r²SCAN", "starting_structure": "a calculated one from the Materials Project"}, "values": {"conductivity_W_per_m_K": null}, "ground_state": {"method": "r²SCAN", "program": "our DFT code", "energy_above_hull_meV_per_atom": 25, "magnetic_order": "none"}, "notes_on_the_results": {"notes": ["No conductivity was calculated, since the Boltzmann equation needs every phonon to be real.", "There are imaginary modes at 2 of the 6 wavevectors that were calculated. The lowest calculated mode is 35i cm⁻¹ at M. It has 72% of its kinetic energy on Ta and 27% on Ti, and moves the atoms mostly perpendicular to c. Ti moves furthest. So the crystal would distort at 0 K, unless zero-point motion prevents it. Heat can make such a structure stable, which harmonic phonons can't show."]}, "run_times": {"this_property": ["Our DFT code, r²SCAN single point (18 atoms, 128 k-points): 21 s on 4 vCPUs (AMD EPYC).", "Our DFT code, r²SCAN single point, 73 runs: from 10 s (18 atoms, 128 k-points) to 34 s (36 atoms, 64 k-points) on 16 vCPUs, summing to 23 min.", "Our DFT code, r²SCAN DFPT permittivity and Born charges with their ground state (18 atoms, 72 k-points, further k-points of its own for the field's response): 12 s on 16 vCPUs (AMD EPYC).", "phonopy, phonon spectrum and thermal properties from given force constants (18 atoms): 3 s on 4 vCPUs (AMD EPYC).", "phonopy, phonon density of states from given force constants (18 atoms): 2 s on 4 vCPUs (AMD EPYC).", "Together these used 6.2 vCPU-hours."]}}